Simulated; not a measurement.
{"material": "amorphous SiO₂/largely crystalline HfO₂ with an oxide layer of 50% Eu and 50% Zr", "family": "dipole layers between amorphous silica and largely crystalline hafnia", "design": {"dopant": "Zr", "codopant": "Eu", "share": 50}, "added_cations_1e14_per_cm2": {"Eu": 3.63, "Zr": 3.63}, "method": "Learned potentials made this structure. NEP89 quenched the two films, and PET-MAD relaxed them, and then, with every mass set to 25 u, melted the middle of the stack at 5000 K, held it at 3200 K for 4.5 ps, cooled it to 1400 K in 9 ps and then to 100 K, and relaxed it. r²SCAN in VASP at 420 eV (PAW, Γ point, dipole correction) then relaxed it for up to 12 steps, towards 0.12 eV/Å. Atoms tagged 0 stayed where the potentials put them, and those tagged 2 moved as one body. A threshold shift is the vacuum step of a blank, which is the same stack with a layer of HfO₂, less this stack's. The learned potential is poor for open 4f shells, so it melted Y in place of Eu, and only the DFT relaxation tells the two apart. There Eu is trivalent, with its 4f electrons held in the core, so their levels are left out of the gap. Our DFT code has no PAW file of Eu, Gd or Yb with 4f in the core, so VASP calculated these cells. The undoped ones are our DFT code's.", "check_against_measurements": "This method missed its check: for six elements, differences between mean shifts were 0.32 V off, where 0.25 was allowed and predicting no change gives 0.44. That supports a large change's direction, and not its size. The other quantities are unchecked. No measured shift was compared for Eu. No measured shift was compared for Zr.", "limits": "There is no silicon channel, gate metal or fixed charge, and the layer was put at the interface by hand. The potentials have no explicit long-range electrostatics. PET-MAD's energies favour large dipoles more than r²SCAN's do, so it probably exaggerates differences between layers. The slab's free faces can set its gap. The melt's height is fixed by an assumed volume for each oxide, which the added thickness mostly repeats.", "note": "This is one small glass. Its step scatters from glass to glass by 0.6 to 1.2 V, depending on the layer, so only the mean of many is a prediction. A state's shares are of its weight inside VASP's PAW spheres, and another division would give other shares.", "zero_of_the_shifts": "The blank only adds HfO₂ to HfO₂, which should shift nothing, yet its vacuum step lies 0.26 ± 0.05 V from that of the stack with no layer, for an unknown cause. So the zero of these shifts is unsure by about that much, and those from the blank were mostly more negative than the measured ones.", "threshold_shift_of_all_cells_V": {"mean": -0.274, "standard_error": 0.07, "cells": 127, "mean_from_the_stack_with_no_layer": -0.013}, "r2SCAN": {"vacuum_step_hafnia_less_silica_eV": -0.854, "slab_gap_eV": 4.196, "highest_filled_state_shares": {"Si": 0.0, "O": 0.91, "Hf": 0.09, "Zr": 0.0, "Eu": 0.0}, "lowest_empty_state_shares": {"Si": 0.0, "O": 0.17, "Hf": 0.24, "Zr": 0.57, "Eu": 0.02}, "threshold_shift_V": -1.451, "largest_force_left_eV_per_angstrom": 0.269, "dopants": {"Eu": {"effective_coordination_number": 5.23, "oxygen_bond_angstrom": 2.291, "share_of_its_oxygens_on_Si": 0.75, "share_of_its_oxygens_on_Hf": 0.45}, "Zr": {"effective_coordination_number": 5.19, "oxygen_bond_angstrom": 2.062, "share_of_its_oxygens_on_Si": 0.26, "share_of_its_oxygens_on_Hf": 0.68}}, "Si_O_Si_bridges": 39, "oxygens_on_one_Si": 18, "O_O_bonds": 0}, "structure_from_the_learned_potentials": {"cell_angstrom": [10.5, 10.5, 29.0], "elements": "Si O Si Si Si O O Si O O Si O O O O O Si O Si O O O O Si O Si Si O O O O Si O O O Si Si Si O O O Si Si Si Si O Si O O O O O O Si O O Si O O O O O O O O O Si O O Si O O Hf Hf O O O O Hf O Hf O O O O O O O Hf O O O O Hf Hf O O O Hf Hf O O Hf Hf O O O Hf O O O O O O O Hf Hf O Hf O O O O O O O O Hf O Hf O Hf Hf O O Hf O Hf O Hf O Hf Hf O Zr O Eu Eu Eu O O O O Eu O Zr O Zr O Zr O O O O O O", "tags": "0001010000011000011101010110001101000011101101101010110000110100111010112122212111221112112122221221222122112211222122111122111212112112212211111111111111111111111111", "positions_angstrom": [[4.517, 4.554, 6.012], [3.075, 4.313, 6.706], [4.161, 9.939, 6.03], [4.058, 0.14, 13.886], [8.043, 7.101, 6.095], [5.627, 6.15, 9.452], [4.951, 3.144, 5.356], [3.866, 0.668, 8.51], [1.1, 3.578, 8.372], [8.564, 9.489, 8.461], [5.426, 1.963, 6.373], [9.15, 6.224, 11.914], [9.675, 3.442, 10.295], [9.339, 2.092, 8.101], [1.422, 2.11, 6.265], [8.844, 5.83, 5.499], [1.598, 0.598, 6.846], [6.396, 10.102, 11.669], [10.178, 2.567, 14.407], [3.93, 10.139, 12.358], [9.036, 8.365, 6.157], [4.862, 6.879, 11.978], [6.899, 2.22, 6.938], [0.32, 6.175, 11.729], [2.257, 0.732, 8.324], [5.486, 7.3, 10.584], [7.52, 8.957, 11.828], [7.51, 6.721, 7.593], [4.508, 1.939, 7.727], [8.569, 0.456, 6.204], [0.847, 6.604, 13.187], [1.106, 8.077, 13.833], [5.689, 4.797, 7.119], [5.093, 4.853, 18.665], [2.621, 10.382, 5.81], [6.006, 6.187, 7.892], [9.541, 4.578, 6.214], [8.461, 1.982, 6.719], [4.702, 8.656, 10.208], [7.079, 7.805, 10.678], [8.995, 9.397, 11.361], [9.264, 9.726, 6.994], [8.083, 6.422, 13.152], [5.311, 5.873, 13.206], [1.624, 3.633, 6.82], [4.417, 0.682, 10.021], [8.113, 2.51, 16.465], [5.227, 0.574, 5.558], [7.585, 8.04, 13.16], [0.638, 4.596, 5.955], [9.811, 3.312, 13.013], [5.017, 7.252, 7.171], [0.284, 6.248, 16.462], [4.856, 10.034, 11.07], [9.304, 4.631, 7.848], [4.519, 5.859, 5.021], [5.155, 7.275, 5.544], [0.322, 10.137, 7.038], [9.835, 0.959, 14.215], [1.198, 2.66, 14.938], [6.736, 7.377, 5.16], [2.149, 7.829, 15.019], [4.384, 8.617, 5.123], [4.37, 9.854, 7.669], [2.552, 0.487, 14.415], [0.46, 7.058, 10.395], [0.162, 3.286, 11.604], [8.979, 3.137, 5.698], [4.839, 1.564, 14.04], [10.008, 3.449, 8.733], [7.754, 1.012, 15.909], [6.834, 5.486, 12.749], [3.63, 2.886, 22.458], [1.706, 6.523, 19.839], [8.873, 1.476, 21.973], [3.632, 1.514, 23.933], [1.883, 4.004, 22.156], [3.67, 2.402, 16.224], [0.131, 2.89, 22.454], [7.13, 2.651, 20.297], [5.374, 1.233, 19.954], [3.198, 4.795, 16.057], [5.378, 1.476, 21.972], [3.628, 6.774, 23.904], [6.758, 3.365, 16.507], [8.939, 10.242, 18.034], [4.298, 10.152, 19.887], [1.885, 9.261, 22.144], [5.573, 6.545, 19.732], [9.268, 3.181, 15.59], [7.13, 4.335, 23.977], [0.162, 7.946, 20.318], [3.627, 4.332, 23.979], [0.133, 8.144, 22.425], [5.378, 5.482, 23.542], [8.879, 4.001, 22.162], [5.025, 9.644, 14.794], [3.636, 9.57, 23.963], [8.883, 0.22, 23.55], [0.181, 9.272, 18.688], [5.378, 4.002, 22.166], [0.132, 4.335, 23.971], [7.133, 8.141, 22.429], [3.53, 3.706, 17.806], [0.13, 6.774, 23.896], [5.376, 6.729, 21.95], [3.542, 2.488, 20.278], [8.927, 6.308, 19.844], [5.388, 9.259, 22.147], [1.882, 6.734, 21.946], [10.181, 8.78, 14.364], [8.506, 2.432, 18.068], [7.128, 1.516, 23.934], [0.134, 9.572, 23.963], [0.132, 1.515, 23.924], [8.841, 1.339, 19.789], [3.634, 8.142, 22.426], [7.128, 6.775, 23.905], [6.896, 3.87, 18.623], [3.717, 7.472, 20.072], [3.993, 7.634, 16.979], [0.1, 5.375, 19.965], [8.874, 6.731, 21.947], [7.137, 9.571, 23.968], [8.398, 5.184, 17.992], [2.44, 5.296, 18.464], [10.431, 0.154, 20.107], [1.882, 5.482, 23.535], [3.51, 10.465, 16.854], [7.128, 2.888, 22.46], [0.026, 2.62, 20.327], [7.362, 9.011, 18.512], [8.88, 5.482, 23.537], [0.477, 10.201, 16.637], [7.151, 5.296, 20.155], [5.385, 0.22, 23.551], [1.886, 1.478, 21.971], [5.647, 8.096, 15.963], [8.883, 9.259, 22.145], [1.886, 0.22, 23.548], [7.151, 7.913, 20.274], [1.675, 1.567, 19.876], [1.994, 1.068, 16.338], [7.829, 8.47, 16.164], [3.555, 9.152, 18.357], [5.311, 2.295, 18.272], [5.454, 1.12, 16.248], [9.104, 7.811, 9.668], [0.213, 0.024, 12.368], [8.552, 6.068, 14.625], [6.323, 7.253, 17.962], [1.726, 7.865, 18.231], [9.133, 7.713, 18.315], [3.293, 3.241, 14.274], [4.326, 4.655, 13.19], [2.277, 6.508, 16.525], [7.142, 0.124, 19.829], [8.905, 6.461, 16.531], [5.772, 9.727, 17.512], [9.225, 9.985, 15.695], [0.972, 1.913, 11.602], [0.98, 4.686, 11.568], [1.936, 10.336, 18.839], [5.43, 6.688, 14.612], [1.54, 9.003, 12.601], [1.887, 2.404, 18.018]]}, "structure_after_r2SCAN": {"cell_angstrom": [10.5, 10.5, 29.0], "elements": "Si O Si Si Si O O Si O O Si O O O O O Si O Si O O O O Si O Si Si O O O O Si O O O Si Si Si O O O Si Si Si Si O Si O O O O O O Si O O Si O O O O O O O O O Si O O Si O O Hf Hf O O O O Hf O Hf O O O O O O O Hf O O O O Hf Hf O O O Hf Hf O O Hf Hf O O O Hf O O O O O O O Hf Hf O Hf O O O O O O O O Hf O Hf O Hf Hf O O Hf O Hf O Hf O Hf Hf O Zr O Eu Eu Eu O O O O Eu O Zr O Zr O Zr O O O O O O", "tags": "0001010000011000011101010110001101000011101101101010110000110100111010112122212111221112112122221221222122112211222122111122111212112112212211111111111111111111111111", "positions_angstrom": [[4.517, 4.554, 6.012], [3.075, 4.313, 6.706], [4.161, 9.939, 6.03], [3.449, 0.101, 13.843], [8.043, 7.101, 6.095], [5.56, 6.178, 9.437], [4.951, 3.144, 5.356], [3.866, 0.668, 8.51], [1.1, 3.578, 8.372], [8.564, 9.489, 8.461], [5.426, 1.963, 6.373], [8.838, 6.194, 12.002], [9.694, 3.431, 10.3], [9.339, 2.092, 8.101], [1.422, 2.11, 6.265], [8.844, 5.83, 5.499], [1.598, 0.598, 6.846], [6.066, 10.062, 11.853], [9.556, 2.603, 14.464], [3.485, 10.139, 12.283], [9.036, 8.365, 6.157], [4.604, 6.831, 11.928], [6.899, 2.22, 6.938], [0.019, 6.163, 11.971], [2.257, 0.732, 8.324], [5.295, 7.304, 10.58], [7.258, 8.975, 11.933], [7.51, 6.721, 7.593], [4.508, 1.939, 7.727], [8.569, 0.456, 6.204], [0.356, 6.576, 13.492], [0.64, 8.08, 14.04], [5.689, 4.797, 7.119], [4.44, 4.885, 18.684], [2.621, 10.382, 5.81], [6.006, 6.187, 7.892], [9.541, 4.578, 6.214], [8.461, 1.982, 6.719], [4.483, 8.656, 10.221], [6.86, 7.862, 10.733], [8.731, 9.455, 11.501], [9.264, 9.726, 6.994], [7.743, 6.394, 13.226], [4.972, 5.887, 13.235], [1.624, 3.633, 6.82], [4.351, 0.691, 10.038], [7.494, 2.559, 16.52], [5.227, 0.574, 5.558], [7.286, 8.01, 13.225], [0.638, 4.596, 5.955], [9.306, 3.208, 12.968], [5.017, 7.252, 7.171], [-0.346, 6.34, 16.606], [4.584, 10.016, 11.127], [9.304, 4.631, 7.848], [4.519, 5.859, 5.021], [5.155, 7.275, 5.544], [0.322, 10.137, 7.038], [9.265, 0.986, 14.374], [0.563, 2.714, 15.023], [6.736, 7.377, 5.16], [1.65, 7.919, 15.254], [4.384, 8.617, 5.123], [4.37, 9.854, 7.669], [1.905, 0.45, 14.335], [0.286, 6.963, 10.609], [-0.065, 3.284, 11.756], [8.979, 3.137, 5.698], [4.194, 1.544, 13.999], [10.008, 3.449, 8.733], [7.182, 1.051, 15.965], [6.498, 5.457, 12.816], [2.955, 2.849, 22.511], [1.041, 6.507, 19.909], [8.198, 1.438, 22.026], [2.957, 1.477, 23.986], [1.208, 3.967, 22.209], [3.004, 2.434, 16.161], [-0.544, 2.852, 22.507], [6.448, 2.657, 20.343], [4.736, 1.263, 20.007], [2.582, 4.825, 16.106], [4.704, 1.438, 22.025], [2.953, 6.736, 23.956], [6.124, 3.395, 16.565], [8.318, 10.216, 18.039], [3.922, 10.049, 19.815], [1.21, 9.223, 22.197], [4.911, 6.559, 19.78], [8.596, 3.259, 15.582], [6.456, 4.297, 24.03], [-0.482, 7.944, 20.391], [2.952, 4.294, 24.032], [-0.541, 8.107, 22.478], [4.704, 5.445, 23.595], [8.204, 3.964, 22.215], [4.341, 9.618, 14.816], [2.961, 9.533, 24.016], [8.208, 0.182, 23.603], [-0.435, 9.27, 18.775], [4.703, 3.965, 22.219], [-0.542, 4.297, 24.024], [6.458, 8.103, 22.482], [2.895, 3.714, 17.791], [-0.545, 6.737, 23.949], [4.701, 6.692, 22.003], [2.894, 2.403, 20.369], [8.25, 6.32, 19.912], [4.713, 9.221, 22.2], [1.208, 6.696, 21.999], [9.762, 8.893, 14.489], [7.879, 2.469, 18.119], [6.453, 1.479, 23.987], [-0.54, 9.534, 24.016], [-0.542, 1.478, 23.976], [8.193, 1.379, 19.844], [2.96, 8.104, 22.479], [6.453, 6.737, 23.958], [6.226, 3.902, 18.68], [3.049, 7.447, 20.157], [3.419, 7.594, 17.09], [-0.579, 5.395, 20.018], [8.2, 6.693, 22.0], [6.462, 9.534, 24.021], [7.731, 5.201, 18.068], [1.801, 5.248, 18.558], [9.746, 0.177, 20.13], [1.207, 5.445, 23.588], [2.826, 10.492, 16.934], [6.453, 2.85, 22.512], [-0.625, 2.617, 20.389], [6.719, 9.034, 18.577], [8.205, 5.444, 23.59], [-0.081, 10.277, 16.798], [6.465, 5.305, 20.205], [4.711, 0.182, 23.604], [1.211, 1.44, 22.024], [5.03, 8.114, 16.033], [8.208, 9.222, 22.198], [1.211, 0.183, 23.601], [6.479, 7.918, 20.337], [1.019, 1.556, 19.937], [1.38, 1.13, 16.312], [7.257, 8.445, 16.177], [2.922, 9.14, 18.408], [4.625, 2.331, 18.317], [4.831, 1.146, 16.241], [8.97, 7.837, 9.805], [0.023, 0.082, 12.662], [8.183, 6.023, 14.698], [5.723, 7.273, 18.027], [1.094, 7.853, 18.324], [8.485, 7.744, 18.422], [2.655, 3.275, 14.102], [3.964, 4.687, 13.276], [1.652, 6.499, 16.664], [6.533, 0.171, 19.831], [8.265, 6.49, 16.62], [5.223, 9.718, 17.43], [8.641, 10.015, 15.834], [0.918, 2.039, 11.94], [0.725, 4.68, 11.945], [1.36, 10.241, 19.143], [5.041, 6.75, 14.615], [1.176, 8.846, 12.738], [1.314, 2.33, 18.059]]}, "run_times": ["melt and quench of 2 cells with the learned potential PET-MAD, 64 runs (166 atoms): 3,130 to 5,239 s each on 4 vCPUs (AMD EPYC, Intel Xeon).", "r²SCAN relaxation in VASP, 128 runs (166 atoms): 823 to 12,157 s each on 16 vCPUs (AMD EPYC, Intel Xeon).", "HSE06 single point in VASP, 4 runs (166 atoms): 1,653 to 2,322 s each on 16 vCPUs (AMD EPYC, Intel Xeon)."]}